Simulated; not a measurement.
{"formula": "Cu2Au4AlSn", "space_group": "R-3m", "property": "Bader charges", "method": {"name": "r²SCAN, with Bader's analysis of the density", "program": "our DFT code", "known_error": "In our tests on over 100 crystals, our DFT code's and VASP's mean charges of an element differed by 0.01 e in the median, and by about 0.3 e at most, in perchlorates, where our DFT code's match a calculation with all the electrons."}, "notes": ["Sites are numbered by element in the order of the structure's list, and are given only where an element's atoms differ by 0.05 e or more.", "A Bader charge is not an oxidation state: in a salt it's usually smaller, and in an alloy it also counts how the atoms share the space.", "Our own script averages the atoms' charges, and gives any maximum of the density on a bond between two like atoms of a non-metal or metalloid to those atoms.", "Electrons between the atoms, as in an electride, count as an atom's unless the density has a maximum there.", "The values leave out spin–orbit coupling."], "structure": {"cell": {"a": 4.469, "c": 22.81}, "sites": [["Cu", "6c", 0, 0, 0.2515], ["Au", "6c", 0, 0, 0.1143], ["Au", "6c", 0, 0, 0.3687], ["Al", "3a", 0, 0, 0], ["Sn", "3b", 0, 0, 0.5]], "relaxed_in": "r²SCAN", "starting_structure": "a calculated one from the Alexandria database"}, "values": {"mean_charges_e": {"Cu": 0.34, "Au": -0.85, "Al": 2.0, "Sn": 0.73}, "charges_of_unlike_sites_e": {"Au1": -0.82, "Au2": -0.89}, "mean_basin_volumes_Å3": {"Cu": 11.8, "Au": 21.1, "Al": 6.1, "Sn": 17.4}}, "ground_state": {"method": "r²SCAN", "program": "our DFT code", "energy_above_hull_meV_per_atom": 71, "magnetic_order": "none"}, "run_times": {"this_property": ["Our DFT code, r²SCAN single point with Bader charges (8 atoms, 864 k-points): 27 s on 4 vCPUs (AMD EPYC)."]}}